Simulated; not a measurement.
{"formula": "Cr2RhIr5", "space_group": "Amm2", "property": "plasma frequency and Fermi velocity", "method": {"name": "r²SCAN", "program": "The DFT code and BoltzTraP2 26.3.1", "known_error": "In our tests on 28 metals, its plasma frequencies missed the measured ones by 13% in the median and were mostly too high, most of all in the magnets Fe and FeSn, at 1.7 and 2.6 times the measured."}, "notes": ["BoltzTraP2 interpolated the bands from 2112 irreducible k-points. The sums over the Fermi surface are at 300 K, without spin–orbit coupling. The plasma frequency is Drude's, unscreened. All electrons are taken to have one mean free path λ, which isn't calculated. Correlations that make electrons heavier are left out.", "These are the figures of the magnetic order that is given, and can change much with that order.", "The remaining notes are on the crystal's structure and ground state.", "r²SCAN puts the magnetic metals Cr, Fe and Co too low in energy beside many of their compounds, so one that has been made can seem unstable, most of all where that element is among its competing phases.", "r²SCAN can give a metal moments that are too large, or that the real one lacks, and can choose the wrong order."], "values": {"plasma_frequency_eV": 6.0, "rms_fermi_velocity_1e5_m_per_s": 5.09, "resistivity_times_mean_free_path_1e-16_ohm_m2": 7.53, "lowest_plasma_frequency_eV": 5.8, "highest_plasma_frequency_eV": 6.3, "resistivity_times_mean_free_path_along_best_axis_1e-16_ohm_m2": 6.64, "resistivity_times_mean_free_path_along_worst_axis_1e-16_ohm_m2": 8.24, "spin_polarisation_of_current_percent": 37}, "structure": {"cell": {"a": 4.309, "b": 5.412, "c": 9.354}, "sites": [["Cr", "2a", 0, 0, 0], ["Cr", "2b", 0.5, 0, 0.3332], ["Rh", "2a", 0, 0, 0.4986], ["Ir", "2b", 0.5, 0, 0.8344], ["Ir", "4d", 0, 0.2479, 0.2503], ["Ir", "4e", 0.5, 0.249, 0.0823]], "relaxed_in": "r²SCAN", "starting_structure": "a calculated one from the Open Quantum Materials Database"}, "ground_state": {"method": "r²SCAN", "program": "dft", "energy_above_hull_meV_per_atom": 38, "magnetic_order": "ferromagnetic"}, "notes_on_the_results": {"notes": ["The plasma frequency is 6.30 eV along a, 5.90 along b and 5.80 along c, with a root mean square of 6.00.", "The resistivity times λ is 6.64 × 10⁻¹⁶ Ω m² along a, 7.92 along b and 8.24 along c, with a harmonic mean of 7.53.", "The mean plasma frequency is 4.97 eV for the majority spin and 3.37 eV for the minority spin, which add in squares. In these sums the two spins have 0.48 and 0.24 states per eV and atom, with root-mean-square velocities of 5.17 and 4.93 × 10⁵ m/s. With one relaxation time, the current's spin polarisation is 37%, in favour of the majority spin."]}, "run_times": {"this_property": ["r²SCAN single point with band energies, 11 runs (8 atoms, 864 k-points, spin-polarised): from 20 s (bands at 135 k-points) to 62 s (bands at 528 k-points) on 16 vCPUs (AMD EPYC), summing to 8.2 min.", "BoltzTraP2, band interpolation and Boltzmann transport, 4 runs (8 atoms): from 18 s (18 bands, 135 irreducible k-points) to 44 s (19 bands, 2,112 irreducible k-points) on 4 vCPUs (AMD EPYC), summing to 1.7 min.", "Together these used 2.3 vCPU-hours."]}}